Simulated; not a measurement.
{"formula": "Co2PdZn8", "space_group": "Immm", "property": "relaxed structure and formation energy", "method": {"name": "r²SCAN", "program": "dft", "known_error": "On magnetic metals in our tests, it missed measured formation enthalpies by 0.08 eV per atom and volumes by 2% on average. Its competing phases and elements may have used any of our builds. Put on one zero, their energies agreed within 0.13 meV per atom in nine of ten, but about one magnetic run in fifty ended in another state."}, "notes": ["A learned potential took the relaxation's first steps, and DFT finished it. No distortion of lower symmetry was looked for, except any that an order of spins or orbitals brings, so the crystal may be unstable against one.", "The hull is built from a list of measured and predicted phases of these elements, in the same method. Most of those were relaxed by a learned potential and then loosely by DFT, which in a few left the potential's cell as it was.", "In our tests the cohesive energies of 22 transition metals missed by 0.4 eV per atom on average, and a compound carries its elements' errors in proportion.", "The states at the Fermi level are averaged over about 0.1 eV.", "A label such as Zn1 counts that element's sites, in the structure's order.", "Our list of phases has no other structure of this formula, so none was compared.", "r²SCAN puts the magnetic metals Cr, Fe and Co too low in energy beside many of their compounds, so one that has been made can seem unstable, most of all where that element is among its competing phases. In our tests, the formation energies of CoSb, Co₂P, Zr₂Co, HfCo₂, FeGe, FeSi and Cr₃Si lay about 0.1 to 0.2 eV per atom above measured ones, but those of Pt's alloys with Cr or Fe (CrPt₃, FePt, FePt₃ and Fe₃Pt) lay about as far below.", "r²SCAN can give a metal moments that are too large, or that the real one lacks, and can choose the wrong order."], "structure": {"cell": {"a": 4.022, "b": 6.465, "c": 11.48}, "sites": [["Co", "4i", 0, 0, 0.2974], ["Pd", "2a", 0, 0, 0], ["Zn", "4h", 0, 0.1923, 0.5], ["Zn", "4j", 0.5, 0, 0.1543], ["Zn", "8l", 0, 0.2947, 0.1497]], "relaxed_in": "r²SCAN", "before_relaxation": {"source": "a calculated one from the Alexandria database", "space_group": "Immm", "cell": {"a": 4.022, "b": 6.557, "c": 11.593}, "sites": [["Co", "4i", 0, 0, 0.2987], ["Pd", "2a", 0, 0, 0], ["Zn", "4h", 0, 0.1888, 0.5], ["Zn", "4j", 0.5, 0, 0.1537], ["Zn", "8l", 0, 0.292, 0.1536]]}}, "values": {"formation_energy_eV_per_atom": -0.09, "energy_above_hull_meV_per_atom": 92, "cohesive_energy_eV_per_atom": 2.39, "band_gap_eV": 0.0, "states_at_fermi_level_per_eV_per_atom": 0.35, "unenhanced_sommerfeld_coefficient_mJ_per_K2_per_mol_of_atoms": 0.83, "density_g_per_cm3": 8.31, "volume_Å3_per_atom": 13.57, "magnetic_order": "antiferromagnetic", "kind_of_order_is_decided_in_this_method": true, "net_moment_μB_per_formula_unit": 0.0, "dimensions_of_bonding": 3, "is_polar": false, "nearest_neighbours_Å": {"Co–Zn": 2.48, "Zn–Zn": 2.49, "Pd–Zn": 2.57}, "neighbours": {"Co": "10 Zn at 2.48 to 2.64 Å", "Pd": "12 Zn (4 at 2.57, 4 at 2.68 and 4 at 2.83 Å) [cuboctahedron]", "Zn1": "7 Zn (1 at 2.49, 4 at 2.65 and 2 at 2.66 Å), 2 Co at 2.64 Å and 2 Pd at 2.83 Å", "Zn2": "2 Co at 2.60 Å, 8 Zn (2 at 2.61, 2 at 2.66 and 4 at 2.77 Å) and 2 Pd at 2.68 Å [distorted cuboctahedron]", "Zn3": "3 Co (2 at 2.48 and 1 at 2.55 Å), 1 Pd at 2.57 Å and 6 Zn (1 at 2.61, 3 at 2.65 and 2 at 2.77 Å)"}, "shortest_distances_of_other_pairs_Å": {"Co–Pd": 3.41, "Co–Co": 3.96}, "lowest_mixture_of_other_formulas": [{"formula": "Pd2Zn11", "space_group": "I-43m", "share_of_atoms": 0.473, "formation_energy_eV_per_atom": -0.261, "structure_is_by_analogy": true}, {"formula": "Co2Zn3", "space_group": "P4_132", "share_of_atoms": 0.455, "formation_energy_eV_per_atom": -0.069, "structure_is_from": "our own calculations"}, {"formula": "PdZn3", "space_group": "I4/mmm", "share_of_atoms": 0.073, "formation_energy_eV_per_atom": -0.376, "structure_is_from": "the Materials Project"}], "energy_above_that_mixture_meV_per_atom": 92}, "notes_on_the_results": {"notes": ["The formation energy is relative to ferromagnetic fcc Co (lower in r²SCAN than its usual form), fcc Pd (ferromagnetic in r²SCAN, unlike the real metal; the moments lower that metal by about 10 meV per Pd atom) and hcp Zn."]}, "run_times": {"relaxation_and_ground_state": ["The learned potential PET-OMat, first guess at the structure, which DFT may not use (11 atoms): 10 s on 4 vCPUs (Intel Xeon).", "r²SCAN single point, 7 runs (11 atoms): from 15 s (243 k-points, light settings) to 43 s (243 k-points, spin-polarised, light settings) on 4 vCPUs (AMD EPYC), summing to 3.5 min.", "r²SCAN single point, 14 runs (spin-polarised): from 16 s (11 atoms, 324 k-points, light settings) to 49 s (22 atoms, 162 k-points, light settings) on 16 vCPUs (AMD EPYC), summing to 7.0 min.", "r²SCAN relaxation, 5 runs (spin-polarised): from 22 s (22 atoms, 135 k-points, 5 steps) to 68 s (22 atoms, 320 k-points, 5 steps) on 16 vCPUs (AMD EPYC), summing to 3.4 min.", "r²SCAN single point with band energies (22 atoms, 320 k-points, bands at 216 k-points, spin-polarised): 2.1 min on 16 vCPUs (AMD EPYC).", "Together these used 3.6 vCPU-hours."]}}